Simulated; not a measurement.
{"formula": "LiZn2Mn3O8", "space_group": "C2/m", "property": "refractive index and optical absorption", "method": {"name": "r²SCAN+U by independent particles, moved to HSE06's gap, without excitons, local fields, phonons or spin–orbit coupling", "program": "dft", "known_error": "We have no test on magnets, and in our tests on 54 other crystals with direct gaps over 1.2 eV, it missed the refractive index measured below the gap by 3% on average."}, "notes": ["The onsets share the error of HSE06's gap. In our tests on 44 magnetic insulators of 3d metals, HSE06 missed the measured gap, mostly an edge of absorption, by 0.7 eV on average, and was usually too wide.", "Coordinates of k are in the reciprocal axes of the conventional cell.", "The remaining notes are on the crystal's structure and ground state.", "In our tests on oxides, the gap in r²SCAN with a U missed measured ones by 0.5 eV on average, and was about as often too wide as too narrow.", "r²SCAN+U can choose the wrong magnetic order, or give one to a crystal that really has none."], "caution": "Some of these results are doubtful; see the notes after them.", "structure": {"cell": {"a": 10.18, "b": 5.762, "c": 5.682, "beta": 122.61}, "sites": [["Li", "2a", 0, 0, 0], ["Zn", "4i", 0.3942, 0, 0.6302], ["Mn", "2c", 0, 0, 0.5], ["Mn", "4e", 0.25, 0.25, 0], ["O", "4i", 0.2457, 0, 0.2197], ["O", "4i", 0.2602, 0, 0.786], ["O", "8j", 0.0296, 0.2308, 0.7662]], "relaxed_in": "r²SCAN+U (U = 1.7 eV on Mn)", "starting_structure": "a guess, made by putting other elements into another crystal's structure, and relaxing or resizing it with learned potentials"}, "values": {"refractive_index_at_long_wavelengths": 2.27, "electronic_permittivity": 5.16, "refractive_index_at_589_nm": 2.4, "refractive_index_at_589_nm_by_polarisation": {"at 26° from a": 2.29, "along b": 2.45, "at 59° from c": 2.47}, "birefringence_at_long_wavelengths": 0.151, "birefringence_at_589_nm": 0.176, "abbe_number": null, "onset_of_direct_absorption_at_1_per_μm_eV": 2.43, "onset_above_band_gap_eV": 0.58, "onset_of_direct_absorption_at_10_per_μm_eV": 3.81, "direct_absorption_at_589_nm_per_μm": 0, "efficiency_of_an_ideal_solar_cell_0.5_μm_thick_by_direct_absorption_percent": 8.8}, "ground_state": {"method": "r²SCAN+U", "program": "dft", "energy_above_hull_meV_per_atom": 6, "magnetic_order": "ferromagnetic", "kind_of_order_is_decided_in_this_method": false}, "notes_on_the_results": {"notes": ["Every transition is moved up by 1.26 eV, which makes the least direct gap 2.36 eV, as in HSE06. The band gap in HSE06 is 1.85 eV, and without phonons nothing is absorbed between the two.", "The transition across r²SCAN+U's least direct gap, at a point near k = (0.53, 0.39, −0.46), is weak: its Kane energy 2|p|²/m is 0.01 eV, as a mean over polarisations. The first transition at that point whose mean Kane energy is 1 eV or more lies 2.36 eV higher.", "Some polarisation reaches 1 per μm at 2.39 eV, and at 2.82 eV all of them do, a spread of 0.44 eV. The first polarisation lies nearly perpendicular to the bc plane and the last along b, 90° apart.", "Up to 9 eV, the mean ε₂, smoothed by 0.1 eV, has a peak of 6.9 at 5.2 eV.", "The mean index rises by 0.1209 from 656 to 486 nm, for an Abbe number of 11.6, which doesn't count, since the crystal absorbs at or near those wavelengths.", "Sunlight (AM1.5G) offers 18.2 mA/cm² above the band gap of 1.85 eV, of which a film 500 nm thick on a mirror, with no reflection at its front, absorbs 6.3 by direct transitions. With only the radiative loss of a perfect absorber with that gap, a film's efficiency would be 8.8%. With so indirect a gap a real film also absorbs with a phonon's help, as silicon does, and could be far more efficient. That is as uncertain as the absorption near the edge.", "The shift exceeds the gap that it corrects, so the strength of the absorption near the edge is uncertain. Where that absorption is strong, the index is uncertain too, even at long wavelengths. In a magnet one shift for all transitions is crude, and those within an ion's own shell, which colour many such crystals, are missing.", "The remaining notes are on the crystal's structure and ground state.", "The magnetic order is undecided, since the lowest states are too close to rank with confidence.", "The gap depends on the order: in r²SCAN+U and on the same k-points, another state, with opposed spins and no net moment, has a gap that is 0.54 eV wider."]}, "run_times": {"this_property": ["HSE06 single point with band energies (14 atoms, 48 k-points, bands at 3 k-points, spin-polarised): 33 s on 16 vCPUs (Intel Xeon).", "r²SCAN+U single point with independent-particle optics (14 atoms, 320 k-points, 160-point k-mesh for the optics, 115 bands, k·p interpolation between the k-points, spin-polarised): 65 s on 16 vCPUs (Intel Xeon).", "r²SCAN+U single point with independent-particle optics (14 atoms, 320 k-points, 1 k-point for the optics, 33 empty bands, spin-polarised): 46 s on 16 vCPUs (Intel Xeon).", "Together these used 38 vCPU-minutes."]}}